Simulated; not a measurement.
{"material": "Cmc2₁ Si₂N₂O(110) on Pnma GeSe(100)", "family": "junctions of semiconductors and insulators", "design": {"substrate": "GeSe", "film": "Si2N2O", "fit": 1}, "method": "One abrupt interface between two stoichiometric slabs in vacuum, at 0 K, with the film strained to the substrate. Indices are on the axes of each space group's standard setting. Each crystal was relaxed beforehand in r²SCAN+rVV10 in VASP. The learned potential PET-MAD ranked its faces and endings, and with D3 chose the arrangement, and but for magnetic metals and some other magnets set the film's thinning and inner displacements and each slab's far face, which DFT holds as they are. r²SCAN+rVV10 in our DFT code (PAW, 480 eV, dipole correction) relaxed up to 6 Å on each side of the interface, and the same atoms of each slab alone, for up to three pairs of endings. The values are those of the pair with the highest work of separation less the cost of its two cuts, which is the potential's less what the bare slabs gain in DFT. Band edges are those of the unstrained bulk crystals in HSE06, plus any spin–orbit shift from r²SCAN in VASP, lined up by the atoms' potentials in each slab's middle, and followed to the interface along any field there.", "check_against_measurements": {"summary": "The valence offsets were compared with published measurements on 103 pairs, whatever face was measured, and the conduction offsets on 40, many of them derived from measured gaps. They were 0.91 and 0.93 eV off (root mean square). Half of the valence offsets were within 0.38 eV, but 19 missed by over 1 eV, and the worst by 3.9 eV. Sorted afterwards, those with a face that is said to be made neutral by a partly filled plane, or with a warning of a field, did no better than predicting no change, and those with a gap of over 6 eV were about 1.2 eV off. The work and the dipole are unchecked. About a fifth of the library was added after this comparison: most of its magnets, ordered alloys and semimetals, every crystal of over 24 atoms, and those with Pr, Nd or a noble gas.", "properties": {"valence offset": {"bar": "missed, with a mean error in a change of 0.92 eV, against a bar of 0.35 and 1.76 for predicting no change", "least_change_taken_as_resolved": "0.95 eV"}, "conduction offset": {"bar": "missed, with a mean error in a change of 0.70 eV, against a bar of 0.35 and 1.42 for predicting no change", "least_change_taken_as_resolved": "0.95 eV"}}}, "warnings": ["Nothing tests how far the two crystals would react in time, or whether this interface could be grown. Other faces, endings or oxygen contents can give very different values."], "caution": "Some of these results are doubtful; see the notes after them.", "substrate": {"formula": "GeSe", "space_group": "Pnma", "lattice_lengths_A": [10.904, 3.785, 4.571], "face": "(100)", "cells_in_the_ending": 1, "outer_planes_before_relaxing": "GeSe, GeSe at 2.6 Å", "on_the_relaxed_bare_face": "each element's outermost atom lies at a depth of 0.0 Å for Ge and 0.2 Å for Se", "hse06_gap_eV": 1.33, "r2scan_rvv10_gap_without_spin_orbit_coupling_eV": 1.04, "spin_orbit_coupling_included": true, "bare_ionisation_energy_eV": 4.97, "bare_electron_affinity_eV": 3.64}, "film": {"formula": "Si2N2O", "space_group": "Cmc2_1", "lattice_lengths_A": [8.874, 5.489, 4.849], "face": "(110)", "cells_in_the_ending": 1, "outer_planes_before_relaxing": "SiN, O at 0.6 Å, N at 1.2 Å, Si₂ at 1.6 Å", "on_the_relaxed_bare_face": "each element's outermost atom lies at a depth of 0.0 Å for N, 0.4 Å for Si and 0.6 Å for O", "note": "The lattice lengths are the unstrained crystal's, and the bare levels the strained film's.", "hse06_gap_eV": 6.65, "r2scan_rvv10_gap_without_spin_orbit_coupling_eV": 5.54, "spin_orbit_coupling_included": false, "bare_ionisation_energy_eV": 7.9, "bare_electron_affinity_eV": 1.25}, "fit": "4 cells of Si₂N₂O(110) on 6 of GeSe(100), with [001] along [012], in 103.8 Å² and 280 atoms; the film is strained by +4.3% and −1.7% in the plane and −0.7% along its normal", "values": {"valence_offset_eV": -2.31, "conduction_offset_eV": 3.01, "work_of_separation_J_per_m2": 0.98, "shortest_distance_across_A": 1.92, "interface_dipole_eV": 0.62, "alignment": "straddling (type I), with the lower conduction edge in GeSe and the higher valence edge in GeSe"}, "standard_errors": {}, "definitions": {"valence_offset_eV": "The film's valence edge less the substrate's.", "conduction_offset_eV": "The film's conduction edge less the substrate's.", "work_of_separation_J_per_m2": "The energy to part the interface into two relaxed slabs, with the film still strained.", "shortest_distance_across_A": "The shortest distance between an atom of the substrate and one of the film.", "interface_dipole_eV": "How far joining raises the film's levels against the substrate's, from where a common vacuum level puts them."}, "search": ["the learned potential PET-MAD, with D3's dispersion, relaxed 32 placings, and has a work of separation of 0.96 J/m² for this one", "GeSe ends, before relaxing and in one cell of its face, in GeSe, GeSe at 2.6 Å", "Si₂N₂O ends, before relaxing and in one cell of its face, in SiN, O at 0.6 Å, N at 1.2 Å, Si₂ at 1.6 Å"], "other_endings": [], "bonding": "shortest distance across 1.92 Å (N–Ge, the film's atom first); contacts within 1.17 times their covalent radii and 0.7 Å of both atoms' shortest: N–Ge 3.9 per nm² at 1.92–1.96 Å, Si–Se 1.9 per nm² at 2.29–2.33 Å, Si–Ge 1.9 per nm² at 2.51–2.58 Å", "structure": {"cell_A": [[3.785, 9.142, 0.0], [-11.356, 0.0, 0.0], [0.0, 0.0, 57.6]], "symbols": "Ge Se Se Ge Ge Se Se Ge Ge Se Se Ge Ge Se Se Ge Ge Se Se Ge Ge Se Se Ge Ge Se Se Ge Ge Se Se Ge Ge Se Se Ge Ge Se Se Ge Ge Se Se Ge Ge Se Se Ge Ge Se Se Ge Ge Se Se Ge Ge Se Se Ge Ge Se Se Ge Ge Se Se Ge Ge Se Se Ge Ge Se Se Ge Ge Se Se Ge Ge Se Se Ge Ge Se Se Ge Ge Se Se Ge Ge Se Se Ge Ge Se Se Ge Ge Se Se Ge Ge Se Se Ge Ge Se Se Ge Ge Se Se Ge Ge Se Se Ge N Si O N Si Si N O Si N N Si O N Si Si N O Si N N Si O N Si Si N O Si N N Si O N Si Si N O Si N N Si O N Si Si N O Si N N Si O N Si Si N O Si N N Si O N Si Si N O Si N N Si O N Si Si N O Si N N Si O N Si Si N O Si N N Si O N Si Si N O Si N N Si O N Si Si N O Si N N Si O N Si Si N O Si N N Si O N Si Si N O Si N N Si O N Si Si N O Si N N Si O N Si Si N O Si N N Si O N Si Si N O Si N", "substrate_atoms": 120, "positions_from_the_learned_potential_A": [[-4.74, 2.82, 6.69], [-6.63, 4.54, 6.9], [-4.73, 2.26, 9.16], [-6.63, 0.55, 9.38], [-4.73, 4.04, 12.21], [-6.62, 2.34, 12.48], [-4.73, 0.05, 14.7], [-6.62, 1.75, 14.97], [-4.73, 2.82, 17.66], [-6.62, 4.52, 17.93], [-4.73, 2.23, 20.16], [-6.62, 0.53, 20.42], [-4.73, 4.04, 23.11], [-6.62, 2.34, 23.38], [-4.73, 0.05, 25.61], [-6.62, 1.75, 25.88], [-4.71, 3.25, 28.07], [-6.57, 4.64, 28.88], [-4.19, 2.46, 31.75], [-6.04, 0.62, 32.45], [-4.74, 7.39, 6.69], [-6.63, 9.11, 6.9], [-4.73, 6.83, 9.16], [-6.63, 5.12, 9.38], [-4.73, 8.61, 12.21], [-6.62, 6.91, 12.48], [-4.73, 4.62, 14.7], [-6.62, 6.33, 14.97], [-4.73, 7.39, 17.66], [-6.62, 9.09, 17.93], [-4.73, 6.81, 20.16], [-6.62, 5.1, 20.42], [-4.73, 8.61, 23.11], [-6.62, 6.91, 23.38], [-4.73, 4.62, 25.61], [-6.62, 6.33, 25.88], [-4.84, 7.55, 29.0], [-10.39, 0.14, 29.01], [-5.13, 6.94, 31.7], [-7.29, 6.26, 32.58], [-0.95, 2.82, 6.69], [-2.84, 4.54, 6.9], [-0.95, 2.26, 9.16], [-2.84, 0.55, 9.38], [-0.95, 4.04, 12.21], [-2.84, 2.34, 12.48], [-0.95, 0.05, 14.7], [-2.84, 1.75, 14.97], [-0.95, 2.82, 17.66], [-2.84, 4.52, 17.93], [-0.95, 2.23, 20.16], [-2.84, 0.53, 20.42], [-0.95, 4.04, 23.11], [-2.84, 2.34, 23.38], [-0.95, 0.05, 25.61], [-2.84, 1.75, 25.88], [-0.99, 2.95, 28.75], [-2.82, 4.65, 28.84], [-0.77, 2.49, 31.44], [-2.41, 0.46, 31.44], [-0.95, 7.39, 6.69], [-2.84, 9.11, 6.9], [-0.95, 6.83, 9.16], [-2.84, 5.12, 9.38], [-0.95, 8.61, 12.21], [-2.84, 6.91, 12.48], [-0.95, 4.62, 14.7], [-2.84, 6.33, 14.97], [-0.95, 7.39, 17.66], [-2.84, 9.09, 17.93], [-0.95, 6.81, 20.16], [-2.84, 5.1, 20.42], [-0.95, 8.61, 23.11], [-2.84, 6.91, 23.38], [-0.95, 4.62, 25.61], [-2.84, 6.33, 25.88], [-1.15, 7.91, 28.29], [-6.72, 0.15, 29.1], [-1.41, 7.3, 31.88], [-3.17, 5.19, 31.97], [-8.52, 2.82, 6.69], [0.94, 4.54, 6.9], [-8.52, 2.26, 9.16], [-10.41, 0.55, 9.38], [-8.52, 4.04, 12.21], [0.95, 2.34, 12.48], [-8.52, 0.05, 14.7], [-10.41, 1.75, 14.97], [-8.52, 2.82, 17.66], [0.95, 4.52, 17.93], [-8.52, 2.23, 20.16], [-10.41, 0.53, 20.42], [-8.52, 4.04, 23.11], [0.95, 2.34, 23.38], [-8.52, 0.05, 25.61], [-10.41, 1.75, 25.88], [-8.44, 3.05, 28.46], [0.86, 4.72, 28.71], [-8.31, 2.92, 31.06], [-9.95, 1.83, 32.41], [2.83, 7.39, 6.69], [0.94, 9.11, 6.9], [-8.52, 6.83, 9.16], [0.94, 5.12, 9.38], [2.84, 8.61, 12.21], [0.95, 6.91, 12.48], [-8.52, 4.62, 14.7], [0.95, 6.33, 14.97], [2.84, 7.39, 17.66], [0.95, 9.09, 17.93], [-8.52, 6.81, 20.16], [0.95, 5.1, 20.42], [2.84, 8.61, 23.11], [0.95, 6.91, 23.38], [-8.52, 4.62, 25.61], [0.95, 6.33, 25.88], [2.95, 7.77, 28.36], [-2.84, 0.25, 28.95], [2.6, 6.91, 30.85], [1.16, 4.9, 31.14], [-2.87, 7.83, 50.91], [-6.41, 0.21, 50.49], [-7.49, 1.39, 50.41], [-4.94, 0.65, 49.8], [-4.52, 2.33, 49.54], [-8.67, 1.61, 49.27], [-0.97, 6.97, 48.97], [-3.54, 7.55, 48.32], [-6.9, 3.52, 47.87], [-7.93, 2.12, 47.81], [-4.85, 8.88, 46.35], [-8.35, 1.45, 46.27], [-4.89, 0.05, 45.75], [-7.02, 1.72, 45.2], [-6.61, 3.38, 44.89], [-6.03, 0.39, 44.64], [-3.1, 8.06, 44.31], [-5.68, 8.69, 43.81], [-4.3, 2.3, 43.25], [-5.29, 0.89, 43.17], [-2.21, 7.63, 41.71], [-5.72, 0.2, 41.64], [-7.0, 1.07, 41.12], [-4.4, 0.45, 40.56], [-3.99, 2.11, 40.25], [-8.14, 1.41, 40.01], [-5.21, 9.08, 39.67], [-3.06, 7.43, 39.18], [-6.4, 3.34, 38.62], [-7.43, 1.94, 38.55], [-4.31, 8.67, 37.09], [-7.83, 1.25, 37.02], [-0.57, 8.93, 36.55], [-6.46, 1.49, 36.01], [-6.05, 3.14, 35.66], [-5.49, 0.16, 35.46], [-2.57, 7.86, 35.05], [-5.09, 8.63, 34.57], [-3.84, 2.05, 33.99], [-4.83, 0.69, 34.01], [-0.03, 0.97, 50.91], [0.22, 2.5, 50.49], [-0.86, 3.68, 50.41], [-9.67, 2.93, 49.8], [-9.25, 4.61, 49.54], [-2.05, 3.9, 49.27], [-9.48, 0.11, 48.97], [-0.7, 0.7, 48.32], [-0.28, 5.8, 47.87], [-1.3, 4.41, 47.81], [-2.01, 2.03, 46.35], [-1.73, 3.74, 46.27], [-9.62, 2.34, 45.75], [-0.39, 4.0, 45.2], [0.02, 5.66, 44.89], [0.59, 2.67, 44.64], [-0.26, 1.2, 44.31], [-2.84, 1.84, 43.81], [-9.03, 4.59, 43.25], [-10.03, 3.18, 43.17], [-10.73, 0.77, 41.71], [0.9, 2.49, 41.64], [-0.37, 3.36, 41.12], [-9.13, 2.74, 40.56], [-8.72, 4.4, 40.25], [-1.52, 3.69, 40.01], [-2.38, 2.22, 39.67], [-0.22, 0.57, 39.18], [0.23, 5.62, 38.62], [-0.8, 4.23, 38.53], [-1.49, 1.84, 37.06], [-1.21, 3.56, 37.0], [-9.08, 2.12, 36.43], [0.16, 3.83, 35.95], [0.61, 5.47, 35.64], [-10.22, 2.54, 35.34], [0.25, 1.07, 35.0], [-2.33, 1.68, 34.47], [-8.42, 4.41, 33.94], [-9.55, 3.09, 33.85], [-4.77, 3.26, 50.91], [-4.51, 4.79, 50.49], [-5.6, 5.96, 50.41], [-3.04, 5.22, 49.8], [-2.62, 6.9, 49.54], [-6.78, 6.18, 49.27], [-2.86, 2.4, 48.97], [-5.43, 2.98, 48.32], [-5.01, 8.09, 47.87], [-6.03, 6.69, 47.81], [-6.74, 4.31, 46.35], [-6.46, 6.02, 46.27], [-2.99, 4.62, 45.75], [-5.12, 6.29, 45.2], [-4.72, 7.95, 44.89], [-4.14, 4.96, 44.64], [-4.99, 3.49, 44.31], [-7.57, 4.12, 43.81], [-2.4, 6.87, 43.25], [-3.4, 5.46, 43.17], [-4.11, 3.06, 41.71], [-3.83, 4.77, 41.64], [-5.11, 5.64, 41.12], [-2.51, 5.02, 40.56], [-2.1, 6.69, 40.25], [-6.25, 5.98, 40.01], [-7.11, 4.51, 39.67], [-4.96, 2.86, 39.18], [-4.51, 7.9, 38.62], [-5.52, 6.5, 38.53], [-6.19, 4.11, 37.09], [-5.93, 5.83, 37.0], [-2.47, 4.42, 36.43], [-4.62, 6.09, 35.89], [-4.18, 7.75, 35.62], [-3.6, 4.78, 35.3], [-4.47, 3.31, 34.99], [-7.06, 3.8, 34.58], [-1.81, 6.68, 34.04], [-2.85, 5.35, 33.89], [1.86, 5.54, 50.91], [2.11, 7.07, 50.49], [1.03, 8.25, 50.41], [-7.78, 7.51, 49.8], [-11.14, 0.04, 49.54], [-0.15, 8.47, 49.27], [-7.59, 4.68, 48.97], [1.2, 5.27, 48.32], [-2.17, 1.23, 47.87], [0.59, 8.98, 47.81], [-0.12, 6.6, 46.35], [0.17, 8.31, 46.27], [-7.72, 6.91, 45.75], [1.5, 8.58, 45.2], [-1.88, 1.09, 44.89], [2.49, 7.24, 44.64], [1.63, 5.78, 44.31], [-0.95, 6.41, 43.81], [-10.92, 0.01, 43.25], [-8.13, 7.75, 43.17], [-8.84, 5.34, 41.71], [2.79, 7.06, 41.64], [1.52, 7.93, 41.12], [-7.24, 7.31, 40.56], [-6.83, 8.97, 40.25], [0.37, 8.26, 40.01], [-0.48, 6.8, 39.67], [1.67, 5.14, 39.18], [-1.67, 1.06, 38.61], [1.14, 8.78, 38.55], [0.5, 6.39, 37.1], [0.74, 8.1, 37.02], [-7.2, 6.7, 36.46], [2.03, 8.4, 35.89], [-1.37, 0.93, 35.58], [-8.3, 7.1, 35.32], [2.2, 5.61, 34.97], [-0.36, 6.27, 34.62], [-6.53, 9.05, 33.97], [-7.53, 7.66, 33.87]], "relaxed_positions_A": [[-4.74, 2.82, 6.69], [-6.63, 4.54, 6.9], [-4.73, 2.26, 9.16], [-6.63, 0.55, 9.38], [-4.73, 4.04, 12.21], [-6.62, 2.34, 12.48], [-4.73, 0.05, 14.7], [-6.62, 1.75, 14.97], [-4.73, 2.82, 17.66], [-6.62, 4.52, 17.93], [-4.73, 2.23, 20.16], [-6.62, 0.53, 20.42], [-4.73, 4.04, 23.11], [-6.62, 2.34, 23.38], [-4.73, 0.05, 25.61], [-6.62, 1.75, 25.88], [-4.71, 3.25, 28.05], [-6.57, 4.66, 28.84], [-4.19, 2.38, 31.69], [-6.01, 0.63, 32.46], [-4.74, 7.39, 6.69], [-6.63, 9.11, 6.9], [-4.73, 6.83, 9.16], [-6.63, 5.12, 9.38], [-4.73, 8.61, 12.21], [-6.62, 6.91, 12.48], [-4.73, 4.62, 14.7], [-6.62, 6.33, 14.97], [-4.73, 7.39, 17.66], [-6.62, 9.09, 17.93], [-4.73, 6.81, 20.16], [-6.62, 5.1, 20.42], [-4.73, 8.61, 23.11], [-6.62, 6.91, 23.38], [-4.73, 4.62, 25.61], [-6.62, 6.33, 25.88], [-4.84, 7.53, 28.93], [-10.37, 0.12, 28.94], [-5.17, 6.95, 31.68], [-7.33, 6.27, 32.53], [-0.95, 2.82, 6.69], [-2.84, 4.54, 6.9], [-0.95, 2.26, 9.16], [-2.84, 0.55, 9.38], [-0.95, 4.04, 12.21], [-2.84, 2.34, 12.48], [-0.95, 0.05, 14.7], [-2.84, 1.75, 14.97], [-0.95, 2.82, 17.66], [-2.84, 4.52, 17.93], [-0.95, 2.23, 20.16], [-2.84, 0.53, 20.42], [-0.95, 4.04, 23.11], [-2.84, 2.34, 23.38], [-0.95, 0.05, 25.61], [-2.84, 1.75, 25.88], [-1.0, 2.9, 28.71], [-2.8, 4.64, 28.8], [-0.77, 2.51, 31.41], [-2.41, 0.45, 31.42], [-0.95, 7.39, 6.69], [-2.84, 9.11, 6.9], [-0.95, 6.83, 9.16], [-2.84, 5.12, 9.38], [-0.95, 8.61, 12.21], [-2.84, 6.91, 12.48], [-0.95, 4.62, 14.7], [-2.84, 6.33, 14.97], [-0.95, 7.39, 17.66], [-2.84, 9.09, 17.93], [-0.95, 6.81, 20.16], [-2.84, 5.1, 20.42], [-0.95, 8.61, 23.11], [-2.84, 6.91, 23.38], [-0.95, 4.62, 25.61], [-2.84, 6.33, 25.88], [-1.15, 7.89, 28.18], [-6.71, 0.12, 29.06], [-1.43, 7.29, 31.85], [-3.19, 5.23, 31.94], [-8.52, 2.82, 6.69], [0.94, 4.54, 6.9], [-8.52, 2.26, 9.16], [-10.41, 0.55, 9.38], [-8.52, 4.04, 12.21], [0.95, 2.34, 12.48], [-8.52, 0.05, 14.7], [-10.41, 1.75, 14.97], [-8.52, 2.82, 17.66], [0.95, 4.52, 17.93], [-8.52, 2.23, 20.16], [-10.41, 0.53, 20.42], [-8.52, 4.04, 23.11], [0.95, 2.34, 23.38], [-8.52, 0.05, 25.61], [-10.41, 1.75, 25.88], [-8.44, 3.04, 28.43], [0.84, 4.68, 28.68], [-8.28, 2.9, 31.03], [-9.94, 1.82, 32.39], [2.83, 7.39, 6.69], [0.94, 9.11, 6.9], [-8.52, 6.83, 9.16], [0.94, 5.12, 9.38], [2.84, 8.61, 12.21], [0.95, 6.91, 12.48], [-8.52, 4.62, 14.7], [0.95, 6.33, 14.97], [2.84, 7.39, 17.66], [0.95, 9.09, 17.93], [-8.52, 6.81, 20.16], [0.95, 5.1, 20.42], [2.84, 8.61, 23.11], [0.95, 6.91, 23.38], [-8.52, 4.62, 25.61], [0.95, 6.33, 25.88], [2.94, 7.74, 28.31], [-2.86, 0.21, 28.9], [2.53, 6.91, 30.8], [1.16, 4.85, 31.11], [-2.88, 7.83, 50.9], [-6.41, 0.21, 50.48], [-7.49, 1.39, 50.4], [-4.94, 0.65, 49.79], [-4.52, 2.33, 49.53], [-8.67, 1.61, 49.26], [-0.97, 6.97, 48.96], [-3.54, 7.55, 48.31], [-6.9, 3.51, 47.86], [-7.93, 2.12, 47.8], [-4.85, 8.88, 46.34], [-8.36, 1.45, 46.26], [-4.89, 0.05, 45.74], [-7.02, 1.72, 45.19], [-6.61, 3.38, 44.88], [-6.03, 0.38, 44.63], [-3.1, 8.06, 44.3], [-5.68, 8.69, 43.8], [-4.3, 2.3, 43.24], [-5.3, 0.89, 43.16], [-2.22, 7.63, 41.7], [-5.73, 0.2, 41.63], [-7.0, 1.07, 41.11], [-4.4, 0.45, 40.55], [-3.99, 2.11, 40.24], [-8.15, 1.41, 40.0], [-5.22, 9.08, 39.66], [-3.07, 7.43, 39.17], [-6.41, 3.33, 38.6], [-7.43, 1.94, 38.53], [-4.32, 8.67, 37.08], [-7.84, 1.25, 37.01], [-0.58, 8.94, 36.55], [-6.47, 1.5, 35.99], [-6.05, 3.15, 35.63], [-5.5, 0.16, 35.45], [-2.57, 7.86, 35.04], [-5.1, 8.62, 34.56], [-3.83, 2.04, 33.97], [-4.81, 0.68, 34.01], [-0.04, 0.97, 50.9], [0.22, 2.5, 50.48], [-0.87, 3.67, 50.4], [-9.67, 2.93, 49.79], [-9.25, 4.61, 49.53], [-2.05, 3.89, 49.26], [-9.49, 0.11, 48.96], [-0.7, 0.69, 48.31], [-0.28, 5.8, 47.86], [-1.3, 4.4, 47.8], [-2.02, 2.02, 46.34], [-1.73, 3.74, 46.26], [-9.62, 2.33, 45.74], [-0.4, 4.0, 45.19], [0.01, 5.66, 44.88], [0.59, 2.67, 44.63], [-0.27, 1.2, 44.3], [-2.85, 1.84, 43.8], [-9.03, 4.58, 43.24], [-10.03, 3.18, 43.16], [-10.73, 0.77, 41.7], [0.9, 2.49, 41.63], [-0.38, 3.36, 41.11], [-9.13, 2.74, 40.55], [-8.72, 4.4, 40.24], [-1.52, 3.69, 40.0], [-2.38, 2.22, 39.66], [-0.23, 0.57, 39.17], [0.22, 5.62, 38.61], [-0.8, 4.22, 38.52], [-1.49, 1.83, 37.05], [-1.21, 3.56, 36.98], [-9.08, 2.13, 36.42], [0.15, 3.83, 35.93], [0.6, 5.47, 35.62], [-10.23, 2.53, 35.33], [0.25, 1.06, 34.99], [-2.32, 1.69, 34.46], [-8.43, 4.4, 33.93], [-9.54, 3.06, 33.83], [-4.77, 3.26, 50.9], [-4.52, 4.78, 50.48], [-5.6, 5.96, 50.4], [-3.05, 5.22, 49.79], [-2.63, 6.9, 49.53], [-6.78, 6.18, 49.26], [-2.86, 2.4, 48.96], [-5.43, 2.98, 48.31], [-5.01, 8.09, 47.86], [-6.04, 6.69, 47.8], [-6.75, 4.31, 46.34], [-6.46, 6.02, 46.26], [-3.0, 4.62, 45.74], [-5.13, 6.29, 45.19], [-4.72, 7.95, 44.88], [-4.14, 4.96, 44.63], [-5.0, 3.49, 44.3], [-7.58, 4.12, 43.8], [-2.41, 6.87, 43.24], [-3.41, 5.46, 43.16], [-4.11, 3.06, 41.7], [-3.83, 4.77, 41.63], [-5.11, 5.64, 41.11], [-2.51, 5.02, 40.55], [-2.1, 6.68, 40.24], [-6.25, 5.98, 40.0], [-7.11, 4.51, 39.66], [-4.96, 2.86, 39.17], [-4.52, 7.9, 38.61], [-5.53, 6.5, 38.52], [-6.2, 4.11, 37.07], [-5.94, 5.83, 36.98], [-2.48, 4.42, 36.42], [-4.63, 6.09, 35.87], [-4.19, 7.75, 35.6], [-3.6, 4.78, 35.28], [-4.47, 3.31, 34.97], [-7.04, 3.82, 34.53], [-1.81, 6.68, 34.02], [-2.84, 5.35, 33.87], [1.86, 5.54, 50.9], [2.11, 7.07, 50.48], [1.02, 8.25, 50.4], [-7.78, 7.5, 49.79], [-11.14, 0.04, 49.53], [-0.16, 8.47, 49.26], [-7.6, 4.68, 48.96], [1.19, 5.27, 48.31], [-2.17, 1.23, 47.86], [0.59, 8.98, 47.8], [-0.12, 6.6, 46.34], [0.16, 8.31, 46.26], [-7.73, 6.91, 45.74], [1.5, 8.57, 45.19], [-1.88, 1.09, 44.88], [2.48, 7.24, 44.63], [1.63, 5.77, 44.3], [-0.95, 6.41, 43.8], [-10.92, 0.01, 43.24], [-8.14, 7.75, 43.16], [-8.84, 5.34, 41.7], [2.79, 7.06, 41.63], [1.52, 7.93, 41.11], [-7.24, 7.31, 40.55], [-6.83, 8.97, 40.24], [0.37, 8.26, 40.0], [-0.49, 6.79, 39.66], [1.67, 5.14, 39.17], [-1.67, 1.05, 38.6], [1.13, 8.78, 38.54], [0.49, 6.38, 37.09], [0.73, 8.1, 37.01], [-7.21, 6.71, 36.43], [2.02, 8.4, 35.88], [-1.37, 0.93, 35.57], [-8.32, 7.1, 35.3], [2.2, 5.6, 34.96], [-0.35, 6.28, 34.6], [-6.54, 9.04, 33.96], [-7.55, 7.65, 33.85]], "largest_force_eV_per_A": 0.022}, "notes_on_the_results": {"warnings": ["The joined cell has rearranged, moving an atom of Ge in GeSe by 1.8 Å, and another search could end elsewhere.", "The calculated cell of GeSe differs in shape from its measured one by over 5%, so the fit and the strains may not be the real crystal's."]}, "run_times": ["structure search with the learned potential PET-MAD and D3 (280 atoms): 1,110 s on 16 vCPUs (AMD EPYC).", "r²SCAN+rVV10 potentials and edges of a bulk crystal in our DFT code, 2 runs (8 to 10 atoms): 7 to 12 s each on 16 vCPUs (AMD EPYC).", "HSE06 band edges of a bulk crystal in our DFT code, 2 runs (8 to 10 atoms): 7 to 10 s each on 16 vCPUs (AMD EPYC).", "r²SCAN+rVV10 relaxation of a slab in our DFT code, 3 runs (120 to 280 atoms): 66 to 1,105 s each on 16 vCPUs (AMD EPYC, Intel Xeon).", "r²SCAN+rVV10 single point of a slab in our DFT code, 3 runs (120 to 280 atoms): 45 to 592 s each on 16 vCPUs (Intel Xeon)."]}